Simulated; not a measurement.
{"formula": "V2FePtN", "space_group": "P4/mmm", "property": "Bader charges", "method": {"name": "r²SCAN, with Bader's analysis of the density", "program": "our DFT code", "known_error": "In our tests on over 100 crystals, our DFT code's and VASP's mean charges of an element differed by 0.01 e in the median, and by about 0.3 e at most, in perchlorates, where our DFT code's match a calculation with all the electrons."}, "notes": ["A Bader charge is not an oxidation state: in a salt it's usually smaller, and in an alloy it also counts how the atoms share the space.", "Our own script averages the atoms' charges, and gives any maximum of the density on a bond between two like atoms of a non-metal or metalloid to those atoms.", "Electrons between the atoms, as in an electride, count as an atom's unless the density has a maximum there.", "The values leave out spin–orbit coupling.", "The remaining notes are on the crystal's structure and ground state.", "r²SCAN can give a metal moments that are too large, or that the real one lacks, and can choose the wrong order."], "values": {"mean_charges_e": {"V": 1.32, "Fe": 0.73, "Pt": -1.64, "N": -1.72}, "mean_basin_volumes_Å3": {"V": 9.2, "Fe": 10.1, "Pt": 22.1, "N": 9.1}}, "structure": {"cell": {"a": 3.931, "c": 3.863}, "sites": [["V", "2e", 0, 0.5, 0.5], ["Fe", "1a", 0, 0, 0], ["Pt", "1c", 0.5, 0.5, 0], ["N", "1b", 0, 0, 0.5]], "relaxed_in": "r²SCAN", "starting_structure": "a calculated one from the Open Quantum Materials Database"}, "ground_state": {"method": "r²SCAN", "program": "our DFT code", "energy_above_hull_meV_per_atom": 137, "magnetic_order": "ferrimagnetic"}, "run_times": {"this_property": ["Our DFT code, r²SCAN single point with Bader charges (5 atoms, 1,458 k-points, spin-polarised): 80 s on 4 vCPUs (Intel Xeon)."]}}